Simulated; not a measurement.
{"formula": "Ba4Pu3O10", "space_group": "I4/mmm", "property": "band gap", "method": {"name": "HSE06, without phonons or spin–orbit coupling", "program": "dft", "known_error": "We have no test on such magnets, and in our tests on four magnetic dioxides of actinides HSE06 missed the measured gap by 0.3 eV on average."}, "notes": ["Whether the gap is direct is judged in the zone of the magnetic cell, which is twice as large as the crystal's primitive cell and folds its bands.", "Spin–orbit coupling, which is left out, splits a partly filled f shell, and may change this gap markedly.", "The remaining notes are on the crystal's structure and ground state.", "A partly filled 5f shell has several states in r²SCAN, and a calculation can end in one that is up to 0.1 eV per atom above the lowest, with another gap and another ranking of the magnetic orders.", "r²SCAN puts the filled 5f levels of plutonium too high and the empty ones too low, so the real gap may be much wider than r²SCAN's, as it was by 1.5 to 2 eV in our tests of three dioxides.", "r²SCAN can choose the wrong magnetic order, or give one to a crystal that really has none."], "caution": "Some of these results are doubtful; see the notes after them.", "structure": {"cell": {"a": 4.4, "c": 30.918}, "sites": [["Ba", "4e", 0, 0, 0.2955], ["Ba", "4e", 0, 0, 0.4298], ["Pu", "2a", 0, 0, 0], ["Pu", "4e", 0, 0, 0.1423], ["O", "4c", 0, 0.5, 0], ["O", "4e", 0, 0, 0.071], ["O", "4e", 0, 0, 0.2133], ["O", "8g", 0, 0.5, 0.141]], "relaxed_in": "r²SCAN", "starting_structure": "a calculated one from the Alexandria database"}, "values": {"band_gap_eV": 3.5, "gap_type": "indirect", "least_direct_gap_eV": 3.63, "band_gap_with_spin_orbit_eV": null}, "ground_state": {"method": "r²SCAN", "program": "dft", "energy_above_hull_meV_per_atom": 34, "band_gap_eV": 1.11, "band_gap_with_spin_orbit_eV": 0.83, "magnetic_order": "antiferromagnetic"}, "notes_on_the_results": {"notes": ["HSE06's state is the lower of two that were found with the d or f orbitals filled differently, by 2 meV per atom.", "HSE06 with spin–orbit coupling isn't set up here for magnets. The change that the coupling makes in r²SCAN would leave a gap of 3.22 eV, but what it does to this partly filled shell there needn't hold in HSE06.", "The remaining notes are on the crystal's structure and ground state.", "The ground state's moments on plutonium are the spins alone, without the orbital moments that spin–orbit coupling brings. The real moments on plutonium, and their order, may be quite different, or they may vanish.", "The ground state's band edges weren't searched for again with spin–orbit coupling, so its gap with that may be too wide.", "A run with spin–orbit coupling can settle in several states, so it was started both afresh and from the saved density of a run without the coupling. The start from the density gives the values with the coupling, since it ended 77 meV per Pu atom below the fresh start, which had a gap of 0.58 eV. These starts can't rule out a still lower state. Each run that read the density was on the DFT code, and its time includes a repeat of the run that saved it."]}, "run_times": {"this_property": ["HSE06 single point with band energies, 2 runs (34 atoms, 20 k-points, bands at 4 k-points, spin-polarised): 13 to 14 min each on 32 vCPUs (Intel Xeon).", "PBEsol+U single point, 2 runs (34 atoms, 9 k-points, spin-polarised): 16 to 26 s each on 4 vCPUs (AMD EPYC).", "PBEsol+U search for the lowest filling of the orbitals (34 atoms, 9 k-points, spin-polarised, light settings): 2.7 min on 4 vCPUs (Intel Xeon).", "Together these used 15 vCPU-hours."]}}